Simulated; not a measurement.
{"title": "On β-ZrF₄(100), one Zr atom takes 2 acac in exchange for the surface's halide", "sort": "ligand exchange", "process": "A model of a step in thermal atomic layer etching. Materials and reagents are varied systematically, so this pair needn't be a known or workable etch.", "surface": "β-ZrF₄(100). The reacting atom is one of the top Zr atoms, chosen for its low coordination. It starts with 6 F as neighbours, of which 1 F is terminal.", "notation": "Each energy is that of its equation's right side less the left, so it's negative where energy is released. What isn't in square brackets is a gas. acac is acetylacetonate.", "series": [{"series": "On fluorides and fluorinated surfaces, a metal atom takes 2 acac in exchange for the surface's halide", "what_changes": "the surface", "here": "β-ZrF₄(100)"}, {"series": "On surfaces of ZrF₄, a metal atom takes 2 acac in exchange for the surface's halide", "what_changes": "the face or the site", "here": "β-ZrF₄(100)"}, {"series": "On β-ZrF₄(100), one Zr atom takes 2 of an anionic ligand in exchange for the surface's halide", "what_changes": "the ligand", "here": "acac"}, {"series": "On β-ZrF₄(100), one Zr atom takes one acac after another", "what_changes": "their number", "here": 2}], "method": {"slab": "The slab was cut from the crystal, at r²SCAN+rVV10's lattice, as a stoichiometric and nonpolar one whose ending the learned potential PET-MAD chose. Both its sides were relaxed in r²SCAN+rVV10 before its lowest atoms were held. For this record DFT relaxed all but the 54 held atoms of the slab's 160 (Zr₃₂F₁₂₈), in a periodic cell of 12.59 by 12.59 Å at 75° (1.54 nm²) that is 32.5 Å high.", "dft": "Plane-wave PAW DFT in our DFT code, with a cutoff of 570 eV (around which the plane waves fade out), the Γ point alone, Gaussian smearing of 0.02 eV and a dipole correction. Each gas is one molecule in a box, at the same cutoff. Structures were converged on r²SCAN+rVV10's own forces, to 0.03 eV/Å unless a doubt says otherwise, by our optimiser, in which a learned potential only chooses the next point. Each energy is then a single point with a search for lower electronic states, magnetic ones included. The values in HSE06-D3(BJ), rev-vdW-DF2, RPBE and ωB97M-V are such single points on r²SCAN+rVV10's structures, and not those methods' own minima or saddles. RPBE has no dispersion term, so can put a state that dispersion binds, as it does a large adsorbed molecule, far too high.", "search": "Each changed surface was searched with the potential PET-MAD-S 1.6, learned from r²SCAN without spin, with D3(BJ) added, in 144 to 480 relaxations from random starts, short hot dynamics, ligands placed anew and hops of anions. Only forms in which every ligand is whole and bonded to the reacting atom, and no other metal atom has moved by over 1.6 Å, were counted. Those counts include a deeper search, from new starts and with more moves of anions, for the surface with 2 acac on its Zr atom and 2 F fewer and the surface without its Zr atom and 4 F. The vacancy was also searched without the limit on moves, which gained 0.1 eV at most. Molecules' shapes and spins were searched with the learned potential OrbMol-v2. DFT relaxed the lowest one or few of each, and its own lowest is given. A lower form may exist.", "crystal": "The bulk crystal is ZrF₄ in the space group C2/c, relaxed in r²SCAN+rVV10, with a 3×3×4 mesh of k-points."}, "known_errors": ["This sort missed our check against the temperatures at which chlorosilanes and TiCl₄ begin to etch fluoride powders, which tests only an order. Over 17 cases, the energy of an atom's whole removal from one flat face in r²SCAN+rVV10 put 28 of 38 like pairs (74%) in the measured order, where the mark was 75% and chance gives 50%. Those cases rest on seven slabs, and no other ligand or sort of surface was tested.", "A search with twice the effort and another seed led DFT to a form of one of the changed surfaces over 0.1 eV lower in 11 of 46 repeated cases (by up to 1.33 eV). Those repeats were made without any deeper search. On halides, slabs with 1.5 to 2.1 times the atoms changed 12 cases' energies by 0.076 eV on average (2.1% of their mean size), and by at most 0.22. VASP, on the same structures and where it found the same total moments, changed 26 cases' energies by 0.035 eV on average (1.3% of their mean size), and by at most 0.18. A finer k-mesh changed 24 cases' energies by 0.007 eV on average (0.2% of their mean size), and by at most 0.08.", "With two or more ligands on the atom, one search alone can miss a far lower form. ", "Molecules and crystals passed our check of the changes between like cases, against measured or tabulated enthalpies, which include the vibrations that these energies lack. r²SCAN+rVV10's mean errors, with their shares of the enthalpies' mean size, were 0.17 eV (5%) for 19 sublimations of halides, 0.10 eV (9%) for 13 gaseous dimers and adducts, 0.31 eV (33%) for 9 gas reactions that each exchange two to four F for Cl (half of it from InF₃ alone) and 0.33 eV (35%) for 4 reactions that form gaseous acetylacetonates. In the first two groups its values mostly lie above the enthalpies. On r²SCAN+rVV10's structures the four shares were 4, 8, 50 and 52% in HSE06-D3(BJ); 11, 10, 39 and 46% in rev-vdW-DF2; 43, 42, 41 and 53% in RPBE; 4, 5, 35 and 24% in ωB97M-V.", "Energies are electronic ones, extrapolated to no smearing, with no zero-point, thermal or entropy terms and no spin–orbit coupling. They hold for this slab and coverage, and the slab's size wasn't varied for this case.", "These are differences between minima. No barrier was calculated, nor any decomposition of the ligands, and each gas is the one written molecule, though some would condense or form larger ones."], "doubts": ["Some of these results are doubtful; see the notes after them."], "values": [{"quantity": "energy to take up the last ligand from its acid", "definition": "[the surface with 1 acac on its Zr atom and 1 F fewer] + Hacac → [the surface with 2 acac on its Zr atom and 2 F fewer] + HF", "eV": {"r²SCAN+rVV10": -0.4, "HSE06-D3(BJ)": -0.37, "rev-vdW-DF2": -0.13, "RPBE": 1.22, "ωB97M-V": -0.51}, "agreement": "The 4 methods with dispersion agree on the sign, and span 0.38 eV, or 95% of r²SCAN+rVV10's value. RPBE, without dispersion, has the opposite sign to r²SCAN+rVV10."}, {"quantity": "energy for the atom to leave with its ligands", "definition": "[the surface with 2 acac on its Zr atom and 2 F fewer] → [the surface without its Zr atom and 4 F] + ZrF₂(acac)₂", "eV": {"r²SCAN+rVV10": 4.51, "HSE06-D3(BJ)": 4.14, "rev-vdW-DF2": 3.33, "RPBE": -0.3, "ωB97M-V": 4.59}, "agreement": "The 4 methods with dispersion agree on the sign, and span 1.26 eV, or 28% of r²SCAN+rVV10's value. RPBE, without dispersion, has the opposite sign to r²SCAN+rVV10."}, {"quantity": "energy for the atom to leave as its plain halide", "definition": "[the starting surface] → [the surface without its Zr atom and 4 F] + ZrF₄", "eV": {"r²SCAN+rVV10": 3.45, "HSE06-D3(BJ)": 3.1, "rev-vdW-DF2": 2.56, "RPBE": 0.65, "ωB97M-V": 3.49}, "agreement": "The 4 methods with dispersion agree on the sign, and span 0.93 eV, or 27% of r²SCAN+rVV10's value. RPBE, without dispersion, has the same sign as r²SCAN+rVV10."}, {"quantity": "energy of the whole removal from this site", "definition": "[the starting surface] + 2 Hacac → [the surface without its Zr atom and 4 F] + ZrF₂(acac)₂ + 2 HF", "eV": {"r²SCAN+rVV10": 3.02, "HSE06-D3(BJ)": 2.67, "rev-vdW-DF2": 2.33, "RPBE": 0.96, "ωB97M-V": 2.89}, "agreement": "The 4 methods with dispersion agree on the sign, and span 0.69 eV, or 23% of r²SCAN+rVV10's value. RPBE, without dispersion, has the same sign as r²SCAN+rVV10."}, {"quantity": "energy of the whole removal from the bulk crystal", "definition": "[one Zr atom's share of the bulk crystal] + 2 Hacac → ZrF₂(acac)₂ + 2 HF", "eV": {"r²SCAN+rVV10": 2.16, "HSE06-D3(BJ)": 1.86, "rev-vdW-DF2": 1.65, "RPBE": 0.68, "ωB97M-V": 2.02}, "agreement": "The 4 methods with dispersion agree on the sign, and span 0.51 eV, or 24% of r²SCAN+rVV10's value. RPBE, without dispersion, has the same sign as r²SCAN+rVV10."}, {"quantity": "energy to take up the last ligand from another reagent", "definition": "[the surface with 1 acac on its Zr atom and 1 F fewer] + Sn(acac)₂ → [the surface with 2 acac on its Zr atom and 2 F fewer] + SnF(acac)", "eV": {"r²SCAN+rVV10": -0.63, "HSE06-D3(BJ)": -0.6, "rev-vdW-DF2": -0.4, "RPBE": 0.66, "ωB97M-V": -0.66}, "agreement": "The 4 methods with dispersion agree on the sign, and span 0.26 eV, or 41% of r²SCAN+rVV10's value. RPBE, without dispersion, has the opposite sign to r²SCAN+rVV10."}, {"quantity": "energy of the whole removal from this site by that reagent", "definition": "[the starting surface] + 2 Sn(acac)₂ → [the surface without its Zr atom and 4 F] + ZrF₂(acac)₂ + 2 SnF(acac)", "eV": {"r²SCAN+rVV10": 2.56, "HSE06-D3(BJ)": 2.22, "rev-vdW-DF2": 1.8, "RPBE": -0.18, "ωB97M-V": 2.59}, "agreement": "The 4 methods with dispersion agree on the sign, and span 0.79 eV, or 31% of r²SCAN+rVV10's value. RPBE, without dispersion, has the opposite sign to r²SCAN+rVV10."}], "states": {"about": "All of these are r²SCAN+rVV10's, unless a key names another method. An atom's number is its place in the cell, and a bonded neighbour is any atom within about 1.3 times the sum of the covalent radii. A slab's gap and edges are those of the whole thin slab at its k-points, surface states and underside included, so they aren't the material's own. Where a molecule has no bound empty level, its LUMO is a state of its box. The dipole is the whole cell's, and is positive where its positive end is on top. Numbers differ from state to state. Positions are those of the reacting atom, its ligands and their bonded neighbours, or of the atoms around a vacancy, with the vacuum along +z.", "each": [{"state": "the starting surface", "formula": "Zr₃₂F₁₂₈", "bonded_neighbours_Å": {"Zr25": "F143 1.87, F133 2.02, F110 2.03, F119 2.04, F124 2.05, F116 2.12"}, "bonds_that_tie_it_to_the_surface_Å": {"Zr25": [2.02, 2.03, 2.04, 2.05, 2.12]}, "bader_charges_e": {"Zr25": 2.88}, "gap_eV": {"r²SCAN+rVV10": 5.56, "HSE06-D3(BJ)": 7.06}, "band_edges_from_the_vacuum_eV": {"r²SCAN+rVV10": {"highest_filled": -10.82, "lowest_empty": -5.26}, "HSE06-D3(BJ)": {"highest_filled": -11.98, "lowest_empty": -4.92}}, "dipole_e_Å": 0.01, "positions_Å": "Zr25 15.18 11.83 17.91; F110 17.09 11.22 18.23; F116 15.98 12.85 16.23; F119 13.26 11.81 17.20; F124 15.23 10.32 16.52; F133 14.82 13.74 18.44; F143 14.66 11.03 19.52"}, {"state": "the surface with 1 acac on its Zr atom and 1 F fewer", "formula": "Zr₃₂C₅H₇O₂F₁₂₇", "other_starts_relaxed_by_dft_lie_higher_by_eV": [0.11, 0.11, 0.2], "bonded_neighbours_Å": {"Zr25": "O160 2.05, O166 2.06, F119 2.07, F142 2.07, F110 2.08, F116 2.11, F124 2.13"}, "bonds_that_tie_it_to_the_surface_Å": {"Zr25": [2.07, 2.07, 2.08, 2.11, 2.13]}, "ligands'_bonds_to_metal_atoms_Å": ["acac: O160–Zr25 2.05, O166–Zr25 2.06"], "rise_from_its_starting_place_Å": 0.03, "bader_charges_e": {"Zr25": 2.85, "O160": -1.22, "O166": -1.23, "sum over the ligands": -0.49}, "gap_eV": {"r²SCAN+rVV10": 3.08, "HSE06-D3(BJ)": 3.93}, "dipole_e_Å": 1.01}, {"state": "the surface with 2 acac on its Zr atom and 2 F fewer", "formula": "Zr₃₂C₁₀H₁₄O₄F₁₂₆", "other_starts_relaxed_by_dft_lie_higher_by_eV": [0.25, 0.37, 0.39], "bonded_neighbours_Å": {"Zr25": "O173 2.01, O159 2.05, F116 2.08, F110 2.09, F143 2.10, F133 2.11, F124 2.12"}, "bonds_that_tie_it_to_the_surface_Å": {"Zr25": [2.08, 2.09, 2.1, 2.11, 2.12]}, "ligands'_bonds_to_metal_atoms_Å": ["acac: O159–Zr25 2.05, O165–Zr24 2.07", "acac: O173–Zr25 2.01, O179–Zr21 2.12"], "rise_from_its_starting_place_Å": -0.02, "bader_charges_e": {"Zr25": 2.87, "O159": -1.25, "O165": -1.25, "O173": -1.26, "O179": -1.26, "sum over the ligands": -1.1}, "gap_eV": {"r²SCAN+rVV10": 3.1, "HSE06-D3(BJ)": 3.95}, "band_edges_from_the_vacuum_eV": {"r²SCAN+rVV10": {"highest_filled": -6.6, "lowest_empty": -3.5}, "HSE06-D3(BJ)": {"highest_filled": -7.08, "lowest_empty": -3.13}}, "dipole_e_Å": 1.51, "positions_Å": "Zr21 18.56 9.67 17.88; Zr24 13.97 15.69 18.04; Zr25 15.17 11.89 17.89; F110 17.17 11.27 17.93; F116 15.91 12.88 16.21; F124 15.32 10.31 16.49; F133 13.96 13.62 17.89; F143 13.27 11.46 17.13; O159 16.03 13.17 19.24; C160 16.83 13.44 20.21; C161 17.49 12.31 20.91; C162 17.06 14.75 20.61; C163 16.48 15.90 20.06; C164 16.64 17.21 20.74; O165 15.80 15.89 18.98; H166 16.82 11.44 20.94; H167 17.80 12.58 21.92; H168 18.38 12.02 20.35; H169 17.71 14.90 21.47; H170 15.65 17.56 21.05; H171 17.02 17.95 20.04; H172 17.29 17.14 21.61; O173 14.64 10.62 19.35; C174 14.35 9.73 20.25; C175 13.02 9.87 20.89; C176 15.22 8.72 20.63; C177 16.50 8.48 20.09; C178 17.43 7.54 20.77; O179 16.87 9.07 19.02; H180 12.82 10.92 21.13; H181 12.26 9.56 20.18; H182 12.94 9.25 21.79; H183 14.91 8.10 21.45; H184 17.50 6.62 20.19; H185 18.43 7.97 20.80; H186 17.09 7.30 21.78"}, {"state": "Hacac", "formula": "C₅H₈O₂", "bonded_neighbours_Å": {"H1": "O8 1.03"}, "bader_charges_e": {"H1": 0.65, "O8": -1.2}}, {"state": "HF", "formula": "HF", "bonded_neighbours_Å": {"H1": "F2 0.92"}, "bader_charges_e": {"H1": 0.72, "F2": -0.72}}, {"state": "the surface without its Zr atom and 4 F", "formula": "Zr₃₁F₁₂₄", "other_starts_relaxed_by_dft_lie_higher_by_eV": [0.0, 0.06, 0.11, 0.2], "bonded_neighbours_Å": {"F121": "Zr27 1.91", "F129": "Zr24 1.89", "F109": "Zr21 1.89", "Zr24": "F139 1.89, F129 1.89, F114 2.02, F115 2.12, F140 2.15, F120 2.17", "Zr21": "F109 1.89, F137 1.89, F138 2.05, F110 2.08, F112 2.13, F124 2.15", "Zr23": "F144 1.86, F111 2.04, F113 2.07, F116 2.07, F132 2.08, F123 2.09", "Zr26": "F89 2.03, F69 2.04, F120 2.05, F91 2.05, F67 2.09, F131 2.10, F128 2.11", "F116": "Zr23 2.07, Zr7 2.21"}, "gap_eV": {"r²SCAN+rVV10": 5.34, "HSE06-D3(BJ)": 6.87}, "dipole_e_Å": -0.05, "positions_Å": "Zr21 18.72 9.60 18.00; Zr23 11.12 11.19 16.97; Zr24 13.94 15.61 17.89; Zr26 16.74 14.57 15.05; F109 17.22 10.01 19.06; F116 12.07 10.85 15.17; F121 15.20 10.43 16.27; F129 13.27 13.93 18.42"}, {"state": "ZrF₂(acac)₂", "formula": "ZrC₁₀H₁₄O₄F₂", "bonded_neighbours_Å": {"Zr1": "F2 1.92, F3 1.92, O4 2.10, O18 2.10, O10 2.19, O24 2.19"}, "bader_charges_e": {"Zr1": 2.78, "F2": -0.71, "F3": -0.71, "O4": -1.25, "O10": -1.25, "O18": -1.25, "O24": -1.25}, "homo_lumo_gap_eV": {"r²SCAN+rVV10": 3.64, "HSE06-D3(BJ)": 4.45}, "positions_Å": "Zr1 11.36 11.37 10.35; F2 12.12 11.00 12.08; F3 12.26 13.01 9.88; O4 12.61 10.22 9.12; C5 12.54 9.08 8.53; C6 13.65 8.77 7.59; C7 11.51 8.16 8.75; C8 10.48 8.37 9.69; C9 9.47 7.29 9.93; O10 10.36 9.43 10.37; H11 14.60 8.82 8.13; H12 13.69 9.54 6.82; H13 13.55 7.79 7.13; H14 11.54 7.22 8.22; H15 9.51 7.01 10.98; H16 9.63 6.42 9.31; H17 8.47 7.70 9.75; O18 9.58 12.13 11.18; C19 8.37 12.30 10.79; C20 7.41 12.72 11.84; C21 7.96 12.11 9.47; C22 8.84 11.79 8.42; C23 8.33 11.71 7.02; O24 10.08 11.57 8.59; H25 6.40 12.85 11.46; H26 7.75 13.66 12.29; H27 7.40 11.98 12.64; H28 6.92 12.28 9.23; H29 8.57 10.72 6.61; H30 8.87 12.43 6.40; H31 7.26 11.89 6.95"}, {"state": "ZrF₄", "formula": "ZrF₄", "bonded_neighbours_Å": {"Zr1": "F5 1.90, F3 1.90, F2 1.90, F4 1.90"}, "bader_charges_e": {"Zr1": 2.75, "F5": -0.69}}, {"state": "Sn(acac)₂", "formula": "SnC₁₀H₁₄O₄", "bonded_neighbours_Å": {"Sn1": "O8 2.15, O22 2.15, O2 2.26, O16 2.26"}, "bader_charges_e": {"Sn1": 1.45, "O22": -1.25}}, {"state": "SnF(acac)", "formula": "SnC₅H₇O₂F", "bonded_neighbours_Å": {"Sn1": "F2 1.96, O9 2.13, O3 2.13"}, "bader_charges_e": {"Sn1": 1.44, "F2": -0.76, "O9": -1.25}}]}, "notes_on_the_results": {"doubts": ["In the surface with 2 acac on its Zr atom and 2 F fewer the ligands come within 2.9 Å of their periodic images, so its energy is that of a crowded layer."]}, "run_times": ["r²SCAN+rVV10 relaxation in our DFT code, with the learned potential PET-MAD choosing the steps, 19 runs (155 to 186 atoms): 52 to 316 s each on 16 vCPUs (AMD EPYC).", "r²SCAN+rVV10 single point in our DFT code, with a search for lower electronic states, 19 runs (155 to 186 atoms): 105 to 444 s each on 16 vCPUs (AMD EPYC).", "search for low forms with the learned potential PET-MAD and D3(BJ), 5 runs (155 to 186 atoms): 2,360 to 7,815 s each on 16 vCPUs (AMD EPYC, Intel Xeon).", "search for low forms with the learned potential PET-MAD and D3(BJ), 3 runs (155 to 160 atoms): 2,904 to 3,748 s each on 32 vCPUs (AMD EPYC).", "rev-vdW-DF2 single point in our DFT code, with a search for lower electronic states, 5 runs (155 to 186 atoms): 51 to 77 s each on 16 vCPUs (AMD EPYC).", "RPBE single point in our DFT code, with a search for lower electronic states, 5 runs (155 to 186 atoms): 42 to 104 s each on 16 vCPUs (AMD EPYC).", "HSE06-D3(BJ) single point in our DFT code, with a search for lower electronic states, 4 runs (155 to 186 atoms): 21 to 31 s each on one H200.", "ωB97M-V single point in our DFT code, with a search for lower electronic states, 3 runs (160 to 186 atoms): 59 to 75 s each on one H200.", "search for a molecule's low forms with the learned potential OrbMol-v2, 6 runs (2 to 31 atoms): 13 to 932 s each on 8 vCPUs (AMD EPYC, Intel Xeon).", "r²SCAN+rVV10 relaxation of a molecule in our DFT code, with the learned potential OrbMol-v2 choosing the steps, 6 runs (2 to 31 atoms): 12 to 823 s each on 16 vCPUs (AMD EPYC).", "r²SCAN+rVV10 single point of a molecule in our DFT code, with a search for lower electronic states, 4 runs (2 to 16 atoms): 32 to 53 s each on 8 vCPUs (AMD EPYC).", "rev-vdW-DF2 single point of a molecule in our DFT code, with a search for lower electronic states, 4 runs (2 to 16 atoms): 18 to 34 s each on 8 vCPUs (AMD EPYC).", "RPBE single point of a molecule in our DFT code, with a search for lower electronic states, 4 runs (2 to 16 atoms): 9 to 20 s each on 8 vCPUs (AMD EPYC).", "HSE06-D3(BJ) single point of a molecule in our DFT code, with a search for lower electronic states, 5 runs (5 to 31 atoms): 12 to 19 s each on one H200.", "ωB97M-V single point of a molecule in our DFT code, with a search for lower electronic states, 5 runs (5 to 31 atoms): 14 to 33 s each on one H200.", "HSE06-D3(BJ) single point of a molecule in our DFT code, with a search for lower electronic states (2 atoms): 19 s on 8 vCPUs (AMD EPYC).", "ωB97M-V single point of a molecule in our DFT code, with a search for lower electronic states (2 atoms): 66 s on 8 vCPUs (AMD EPYC).", "HSE06-D3(BJ) single point in our DFT code, with a search for lower electronic states (155 atoms): 22 s on one H100.", "ωB97M-V single point in our DFT code, with a search for lower electronic states, 2 runs (155 atoms): 62 to 63 s each on one H100.", "r²SCAN+rVV10 single point of a molecule in our DFT code, with a search for lower electronic states, 2 runs (29 to 31 atoms): 47 to 67 s each on 16 vCPUs (AMD EPYC).", "rev-vdW-DF2 single point of a molecule in our DFT code, with a search for lower electronic states, 2 runs (29 to 31 atoms): 32 to 38 s each on 16 vCPUs (AMD EPYC).", "RPBE single point of a molecule in our DFT code, with a search for lower electronic states, 2 runs (29 to 31 atoms): 17 to 25 s each on 16 vCPUs (AMD EPYC).", "r²SCAN+rVV10 single point of the bulk crystal in our DFT code, with a search for lower electronic states (30 atoms): 18 s on 16 vCPUs (AMD EPYC).", "rev-vdW-DF2 single point of the bulk crystal in our DFT code, with a search for lower electronic states (30 atoms): 11 s on 16 vCPUs (AMD EPYC).", "RPBE single point of the bulk crystal in our DFT code, with a search for lower electronic states (30 atoms): 10 s on 16 vCPUs (AMD EPYC).", "HSE06-D3(BJ) single point of the bulk crystal in our DFT code, with a search for lower electronic states (30 atoms): 23 s on one H200.", "ωB97M-V single point of the bulk crystal in our DFT code, with a search for lower electronic states (30 atoms): 36 s on one H200."]}